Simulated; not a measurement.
{"formula": "BiMn2OsO8", "space_group": "Cmmm", "property": "magnetic ground state among collinear orders", "method": {"name": "r²SCAN+U (U = 1.7 eV on Mn)", "program": "dft", "known_error": "On oxides and halides with a U in our tests, it told rightly whether a magnet has a net moment or is an antiferromagnet in 158 of 184, missed measured ordered moments by 0.3 μB on average, and gave an order to 10 of 11 that really have none. Its competing phases and elements may have used any of our builds. Put on one zero, their energies agreed within 0.13 meV per atom in nine of ten, but about one magnetic run in fifty ended in another state."}, "notes": ["The moments are spins alone, and a site's is that within a sphere whose radius is about 0.4 of its atom's shortest bond. That holds only a third to three quarters of a 4d or 5d ion's spin.", "A label such as O1 counts that element's sites, in the structure's order.", "The values with spin–orbit coupling rest on a further run, with no atom moved and the spins started along c. All the others leave it out.", "The magnetic orders were compared without spin–orbit coupling, which is strong on Os, and can change which is lowest."], "caution": "Some of these results are doubtful; see the notes after them.", "values": {"magnetic_order": "antiferromagnetic", "kind_of_order_is_decided_in_this_method": false, "net_moment_μB_per_formula_unit": 0.0, "site_moments_μB": {"Mn": [3.5, -3.5], "Os": [0.32, -0.32], "O1": [0.08, -0.08], "O2": [0.07, -0.07], "O3": [0.09, -0.09]}, "with_spin_orbit": {"sizes_of_spin_moments_μB": {"Mn": 3.5, "Os": 0.3}}, "without_it_on_the_same_k_points": {"sizes_of_spin_moments_μB": {"Mn": 3.5, "Os": 0.32}}, "list_of_orders": [{"order": "the ground state's order (spins opposed in none of the Mn–Mn pairs at 3.19 Å, none at 3.32 Å and all at 4.60 Å)", "energy_meV_per_magnetic_atom": -65}, {"order": "spins opposed in none of the Mn–Mn pairs at 3.19 Å, all at 3.32 Å and all at 4.60 Å", "energy_meV_per_magnetic_atom": -35}, {"order": "spins opposed in all of the Mn–Mn pairs at 3.19 Å, none at 3.32 Å and all at 4.60 Å", "energy_meV_per_magnetic_atom": -34}, {"order": "parallel spins", "energy_meV_per_magnetic_atom": 0}]}, "structure": {"cell": {"a": 6.537, "b": 6.464, "c": 6.504}, "sites": [["Bi", "2a", 0, 0, 0], ["Mn", "4l", 0, 0.5, 0.2551], ["Os", "2d", 0, 0, 0.5], ["O", "4g", 0.3199, 0, 0], ["O", "4h", 0.2842, 0, 0.5], ["O", "8n", 0, 0.1999, 0.2756]], "relaxed_in": "r²SCAN+U (U = 1.7 eV on Mn)", "starting_structure": "a calculated one from the Alexandria database"}, "ground_state": {"method": "r²SCAN+U", "program": "dft", "energy_above_hull_meV_per_atom": 94}, "notes_on_the_results": {"notes": ["By their coarse meshes of k-points, the list's energies can be several meV off.", "Spins are parallel out to 3.32 Å, and opposed in all of the Mn–Mn pairs at 4.60 Å and in all at 5.59 Å. The spins form alternating (100) layers, 3.3 Å apart.", "This is the lowest state found from 25 collinear starts. The list's distances and energies, per Mn, are from rougher runs with fewer k-points, on one structure close to the final one. With the two compared states relaxed and with the full k-points, this state lies 67 meV per Mn below parallel spins. The list leaves out further states, from +19.7 up.", "The electrons with a U may settle in several states, and this is the lowest that a search found in this cell.", "The crystal comes out as a metal with its U, which suits insulators: a U favours moments, and an order of charges or orbitals that would open a gap can be missed."]}}